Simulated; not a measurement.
{"formula": "CoPd2Sn4", "space_group": "R-3m", "property": "plasma frequency and Fermi velocity", "method": {"name": "r²SCAN", "program": "The DFT code and BoltzTraP2 26.3.1", "known_error": "In our tests on 28 metals, its plasma frequencies missed the measured ones by 13% in the median and were mostly too high, most of all in the magnets Fe and FeSn, at 1.7 and 2.6 times the measured."}, "notes": ["BoltzTraP2 interpolated the bands from 1602 irreducible k-points. The sums over the Fermi surface are at 300 K, without spin–orbit coupling, averaged over magnetic domains. The plasma frequency is Drude's, unscreened. All electrons are taken to have one mean free path λ, which isn't calculated. Correlations that make electrons heavier are left out.", "These are the figures of the magnetic order that is given, and can change much with that order.", "The remaining notes are on the crystal's structure and ground state.", "r²SCAN puts the magnetic metals Cr, Fe and Co too low in energy beside many of their compounds, so one that has been made can seem unstable, most of all where that element is among its competing phases."], "caution": "The crystal's structure or ground state is in some doubt; see the notes after the results.", "structure": {"cell": {"a": 4.201, "c": 27.893}, "sites": [["Co", "3a", 0, 0, 0], ["Pd", "6c", 0, 0, 0.0934], ["Sn", "6c", 0, 0, 0.1998], ["Sn", "6c", 0, 0, 0.3737]], "relaxed_in": "r²SCAN", "starting_structure": "a calculated one from the Alexandria database"}, "values": {"plasma_frequency_eV": 3.82, "rms_fermi_velocity_1e5_m_per_s": 5.18, "resistivity_times_mean_free_path_1e-16_ohm_m2": 19.0, "lowest_plasma_frequency_eV": 2.27, "highest_plasma_frequency_eV": 4.39, "resistivity_times_mean_free_path_along_best_axis_1e-16_ohm_m2": 14.7, "resistivity_times_mean_free_path_along_worst_axis_1e-16_ohm_m2": 45.9}, "ground_state": {"method": "r²SCAN", "program": "dft", "energy_above_hull_meV_per_atom": 85, "magnetic_order": "antiferromagnetic"}, "notes_on_the_results": {"notes": ["The plasma frequency is 4.39 eV in the ab plane and 2.27 along c, with a root mean square of 3.82. On their own k-mesh, these sums have 0.42 states per eV and atom at the Fermi level.", "The resistivity times λ is 14.7 × 10⁻¹⁶ Ω m² in the ab plane and 45.9 along c, with a harmonic mean of 19.0.", "The remaining notes are on the crystal's structure and ground state.", "Only some starts reach its moments, and DFT often gives such a metal moments that the real one lacks, so this one's may not be real."]}, "run_times": {"this_property": ["r²SCAN single point with band energies, 11 runs (14 atoms, 392 k-points, spin-polarised): from 48 s (bands at 82 k-points) to 1.7 min (bands at 320 k-points) on 16 vCPUs (AMD EPYC), summing to 15 min.", "BoltzTraP2, band interpolation and Boltzmann transport, 4 runs (14 atoms): from 8 s (20 bands, 82 irreducible k-points) to 28 s (20 bands, 1,602 irreducible k-points) on 4 vCPUs (AMD EPYC), summing to 57 s.", "Together these used 3.9 vCPU-hours."]}}